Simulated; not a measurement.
{"formula": "MgGe2O5", "space_group": "P-1", "property": "point defect", "of": {"defect": "Mg on Ge's site", "site": ["Ge", "1b", 0, 0, 0.5]}, "method": {"name": "HSE06 supercell at one k-point, with the atoms held where r²SCAN left them after a search in PBEsol, and corrected for its size", "program": "VASP 6.6.1, with our DFT code for the band gap and the permittivities, and pydefect 0.10.1 for the correction"}, "notes": ["Only the nearest neighbours are listed, so longer bonds may be left out.", "The remaining notes are on the crystal's structure and ground state.", "The gap in r²SCAN is typically 20 to 30% too narrow, by our tests."], "caution": "Some of these results are doubtful; see the notes after them.", "structure": {"cell": {"a": 5.081, "b": 5.491, "c": 6.727, "alpha": 105.87, "beta": 97.64, "gamma": 111.55}, "sites": [["Mg", "2i", 0.3628, 0.7321, 0.2604], ["Ge", "1a", 0, 0, 0], ["Ge", "1b", 0, 0, 0.5], ["Ge", "2i", 0.3083, 0.678, 0.7593], ["O", "2i", 0.0087, 0.356, 0.1507], ["O", "2i", 0.1215, 0.9542, 0.2504], ["O", "2i", 0.2847, 0.8559, 0.5776], ["O", "2i", 0.3122, 0.359, 0.6218], ["O", "2i", 0.408, 0.1965, 0.0045]], "relaxed_in": "r²SCAN", "starting_structure": "a guess, made by putting other elements into another crystal's structure, and relaxing or resizing it with learned potentials"}, "values": {"host_band_gap_eV": 4.66, "stable_charges": null, "transition_levels": [{"charges": "+1/-1", "above_valence_band_eV": null, "below_conduction_band_eV": null}, {"charges": "-1/-2", "above_valence_band_eV": 1.48, "below_conduction_band_eV": 3.18}]}, "ground_state": {"method": "r²SCAN", "program": "our DFT code", "energy_above_hull_meV_per_atom": 33, "magnetic_order": "none"}, "notes_on_the_results": {"notes": ["Charges from +2 to −2 were calculated, in a supercell of 80 atoms whose images lie 9.6 Å apart. There, at one mean-value k-point, away from Γ, VASP relaxed 23 defect structures with PBEsol, and then, with r²SCAN, the best at each charge that the defect held. A relaxation stops, often at its first step in the second functional, once it is predicted to gain under 4 meV more in the first or 8 meV in the second, and that gain is counted. One that runs out of steps may have up to 50 meV left. The size correction (after Kumagai and Oba) uses a static permittivity of 10.5 to 12.9 by axis. Of three sites it is on the one that is lowest at a charge of −2, by 0.66 and 0.89 eV in PBEsol. Its other charges were started only there, and on another site its levels may differ.", "VASP then ran HSE06 on four of the defect's structures and on the perfect cell, with the atoms held. Those are the states that were stable in r²SCAN or might become so, and the hybrid hasn't tested any other charge. The valence-band top is the perfect cell's highest level, moved by r²SCAN's step from its k-point to the true top, and the gap of 4.7 eV is HSE06's by our DFT code.", "The study in r²SCAN has these doubts. The closed shell at a charge of 0 came out unstable beside a stable open one, from whose structure it wasn't started. So a lower form or spin of it may have been missed, and its energy and levels aren't settled. The hybrid ran only on its structures, so a level beside a charge of 0 isn't settled here either.", "As the Fermi level rises through the gap, the defect's charge seems to go from +1 to −1, then −2. (+1/−1) isn't settled, and came out 0.80 eV above the valence-band top and 3.86 eV below the conduction-band bottom. It takes more than one electron at once (negative U), and there the charge 0 lies 0.50 eV higher. (−1/−2) lies 1.48 eV above the valence-band top and 3.18 eV below the conduction-band bottom.", "Counting from the valence-band top, the study from r²SCAN's energies, in the same gap, has (+1/−1) at 0.67 eV; (−1/−2) at 1.63 eV. Not all of that study's levels are settled.", "At a charge of −2, it has 6 O at 1.97 to 2.16 Å, where Ge had 6 O at 1.85 to 1.96 Å. At a charge of −1, with one unpaired electron and 73% of the atoms' spin on one O, it has 6 O at 1.98 to 2.06 Å, where Ge had 6 O at 1.85 to 1.96 Å. At a charge of +1, with one unpaired electron and 63% of the atoms' spin on one O, it has 6 O at 1.90 to 2.25 Å, where Ge had 6 O at 1.85 to 1.96 Å, and lies 0.4 Å off the site, and one O atom has moved 1.7 Å off its site, and two O have formed a bond of 1.39 Å.", "At a charge of +1, HSE06 leaves a force of 1.7 eV/Å, net of any in the perfect cell, on an atom, so that state might gain up to some tenths of an eV by relaxing.", "HSE06 often makes so wide a gap too narrow, by a few tenths of an eV or, in the widest, by over 2 eV, so levels may lie further from one edge or both than is given, and one just inside the true gap may be missed.", "The remaining notes are on the crystal's structure and ground state.", "Learned potentials relaxed some other structures of this formula and put them higher, and DFT didn't calculate them, so one may still be lower."], "on_the_method": {"known_error": "This sort of defect wasn't checked systematically, but donors' levels deeper than 0.1 eV were 0.3 eV from measured ones on average, and anion vacancies' 0.5 eV."}}, "run_times": {"this_property": ["Our DFT code, r²SCAN single point (16 atoms, 60 k-points): 7 s on 4 vCPUs (AMD EPYC).", "Our DFT code, HSE06 single point with band energies (16 atoms, 48 k-points, bands at 1 k-point): 63 s on 16 vCPUs (AMD EPYC).", "Our DFT code, r²SCAN single point with band energies (16 atoms, 120 k-points, bands at 4 k-points): 7 s on 16 vCPUs (AMD EPYC).", "Our DFT code, r²SCAN DFPT Γ-point phonons, permittivity and Born charges with their ground state (16 atoms, 60 k-points, further k-points of its own for the field's response): 37 s on 16 vCPUs (AMD EPYC).", "pydefect, finite-size charge corrections, 24 runs: 2 to 3 s each on 4 vCPUs (AMD EPYC), summing to 51 s.", "Its runs, timed or not, include those on the perfect crystal, and the semilocal search for the defect's structures."]}}